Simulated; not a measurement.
{"material": "amorphous SiO₂/largely crystalline HfO₂ with an oxide layer of 50% Be and 50% Ce", "family": "dipole layers between amorphous silica and largely crystalline hafnia", "design": {"dopant": "Be", "codopant": "Ce", "share": 50}, "added_cations_1e14_per_cm2": {"Be": 3.63, "Ce": 3.63}, "method": "Learned potentials made this structure. NEP89 quenched the two films, and PET-MAD relaxed them, and then, with every mass set to 25 u, melted the middle of the stack at 5000 K, held it at 3200 K for 4.5 ps, cooled it to 1400 K in 9 ps and then to 100 K, and relaxed it. r²SCAN at 500 eV (PAW, Γ point, dipole correction) then relaxed it for up to 12 steps, towards 0.12 eV/Å. Atoms tagged 0 stayed where the potentials put them, and those tagged 2 moved as one body. The undoped stacks' and crystalline oxides' values were calculated beforehand in the DFT code, with the same PAW files. A threshold shift is the vacuum step of a blank, which is the same stack with a layer of HfO₂, less this stack's.", "check_against_measurements": "This method missed its check: for six elements, differences between mean shifts were 0.32 V off, where 0.25 was allowed and predicting no change gives 0.44. That supports a large change's direction, and not its size. The other quantities are unchecked. No measured shift was compared for Be. No measured shift was compared for Ce.", "limits": "There is no silicon channel, gate metal or fixed charge, and the layer was put at the interface by hand. The potentials have no explicit long-range electrostatics. PET-MAD's energies favour large dipoles more than r²SCAN's do, so it probably exaggerates differences between layers. The slab's free faces can set its gap. The melt's height is fixed by an assumed volume for each oxide, which the added thickness mostly repeats.", "note": "This is one small glass. Its step scatters from glass to glass by 0.6 to 1.2 V, depending on the layer, so only the mean of many is a prediction. A state's shares are as the DFT code divides it among the atoms, and another division would give other shares.", "zero_of_the_shifts": "The blank only adds HfO₂ to HfO₂, which should shift nothing, yet its vacuum step lies 0.26 ± 0.05 V from that of the stack with no layer, for an unknown cause. So the zero of these shifts is unsure by about that much, and those from the blank were mostly more negative than the measured ones.", "threshold_shift_of_all_cells_V": {"mean": -0.338, "standard_error": 0.061, "cells": 125, "mean_from_the_stack_with_no_layer": -0.088}, "r2SCAN": {"vacuum_step_hafnia_less_silica_eV": -0.068, "slab_gap_eV": 0.911, "highest_filled_state_shares": {"O": 0.93, "Si": 0.0, "Hf": 0.05, "Be": 0.0, "Ce": 0.02}, "lowest_empty_state_shares": {"O": 0.03, "Si": 0.0, "Hf": 0.0, "Be": 0.0, "Ce": 0.97}, "threshold_shift_V": -1.315, "largest_force_left_eV_per_angstrom": 0.09, "dopants": {"Be": {"effective_coordination_number": 3.58, "oxygen_bond_angstrom": 1.607, "share_of_its_oxygens_on_Si": 0.53, "share_of_its_oxygens_on_Hf": 0.73}, "Ce": {"effective_coordination_number": 4.87, "oxygen_bond_angstrom": 2.205, "share_of_its_oxygens_on_Si": 0.16, "share_of_its_oxygens_on_Hf": 0.84}}, "Si_O_Si_bridges": 41, "oxygens_on_one_Si": 14, "O_O_bonds": 0}, "structure_from_the_learned_potentials": {"cell_angstrom": [10.5, 10.5, 29.0], "elements": "O O O O O O O O Si O Si O O O Si O Si O O Si O Si O O Si Si Si O O O Si O O O Si O Si O O O Si O O O O O O O O Si Si Si Si O Si O O O O Si O O Si O Si O Si O O O Si Si Hf O O Hf Hf O O O O Hf O O O O O Hf O Hf O O O O Hf O O Hf O Hf O Hf O O O O O O Hf O O O O Hf Hf Hf O Hf O O Hf O O O Hf O Hf O O O Hf Hf O O Hf O Hf O O O Hf O Hf O O O O O O Be O O Ce Ce Ce O O Be Be Be O O O Ce", "tags": "00101010110110110010100000011110010101010110100010100010111100111010101121212222121221211112112121121212221122221211212211212212212211211112121111111111111111111111", "positions_angstrom": [[5.346, 7.885, 5.759], [6.791, 5.822, 6.16], [4.276, 6.524, 13.932], [0.037, 2.566, 6.975], [5.212, 5.2, 11.806], [3.437, 4.273, 8.394], [9.687, 1.529, 13.904], [1.665, 0.792, 6.007], [1.552, 9.138, 13.259], [6.089, 0.654, 10.309], [1.586, 2.216, 6.769], [7.047, 4.815, 9.919], [8.557, 7.311, 11.401], [2.336, 8.826, 7.506], [7.116, 10.173, 9.569], [1.742, 3.176, 10.264], [7.77, 0.373, 6.608], [4.191, 5.452, 6.136], [6.414, 2.841, 11.602], [1.474, 7.513, 7.982], [4.582, 1.132, 12.38], [8.383, 5.905, 6.429], [7.542, 0.557, 8.203], [5.347, 9.317, 7.956], [9.937, 8.491, 6.219], [5.214, 8.133, 9.07], [2.143, 9.734, 6.144], [9.973, 6.056, 13.202], [2.909, 6.404, 11.681], [4.001, 8.234, 10.138], [8.215, 8.772, 11.959], [5.153, 6.782, 8.155], [8.458, 3.424, 8.295], [10.044, 1.853, 11.108], [2.932, 2.97, 9.209], [1.932, 1.226, 12.178], [5.375, 6.476, 6.558], [7.803, 4.932, 12.427], [8.534, 5.994, 8.054], [1.683, 8.805, 11.637], [9.028, 3.075, 6.797], [2.603, 7.577, 16.536], [9.532, 5.115, 10.434], [8.937, 9.77, 6.309], [10.194, 6.967, 15.721], [9.098, 7.178, 5.683], [3.725, 9.862, 5.703], [1.899, 6.135, 7.202], [8.295, 9.957, 10.732], [8.52, 4.809, 9.165], [3.907, 5.594, 12.683], [2.922, 4.879, 6.963], [5.168, 9.394, 6.327], [10.449, 7.977, 7.674], [6.763, 9.146, 14.417], [0.84, 8.941, 5.44], [6.635, 8.581, 9.728], [9.266, 9.481, 12.962], [6.777, 8.842, 12.772], [1.751, 3.883, 13.818], [6.382, 10.398, 5.894], [2.355, 1.893, 8.156], [2.572, 7.706, 10.794], [4.245, 2.46, 10.015], [5.221, 1.771, 11.092], [8.192, 1.866, 6.1], [1.031, 2.387, 11.508], [2.261, 3.598, 6.171], [1.648, 7.264, 9.55], [8.988, 4.465, 5.945], [9.108, 5.845, 11.886], [6.583, 4.475, 11.426], [4.012, 2.417, 23.135], [4.099, 4.143, 19.51], [2.724, 4.17, 23.504], [9.324, 9.986, 15.228], [1.347, 4.169, 22.035], [0.225, 9.419, 21.738], [8.005, 5.912, 21.544], [7.999, 9.414, 21.543], [9.332, 4.238, 16.046], [4.009, 9.417, 23.135], [9.452, 4.53, 19.657], [5.478, 5.918, 21.737], [5.163, 7.667, 23.556], [6.922, 9.425, 17.914], [2.751, 9.417, 21.552], [8.19, 6.026, 19.489], [6.452, 4.636, 15.726], [3.536, 8.047, 14.91], [9.355, 0.649, 19.396], [7.969, 7.666, 23.496], [6.866, 0.59, 19.95], [6.838, 7.696, 19.915], [1.346, 7.67, 22.036], [0.743, 10.123, 14.308], [2.718, 0.667, 23.506], [8.3, 9.415, 19.322], [1.661, 9.627, 17.939], [4.015, 5.917, 23.132], [9.636, 9.559, 17.223], [6.598, 4.168, 22.03], [4.558, 2.255, 17.778], [10.41, 7.67, 23.56], [5.165, 4.168, 23.557], [2.721, 7.67, 23.508], [1.595, 7.676, 13.979], [1.617, 4.104, 19.969], [9.258, 9.417, 23.127], [2.755, 5.921, 21.551], [0.227, 2.419, 21.739], [5.474, 9.419, 21.74], [1.102, 5.144, 17.826], [9.26, 2.418, 23.128], [0.656, 3.577, 16.518], [3.039, 2.386, 19.361], [5.161, 0.668, 23.559], [5.672, 0.634, 18.348], [7.968, 0.67, 23.492], [10.408, 0.668, 23.556], [2.99, 9.42, 19.433], [1.654, 7.542, 19.699], [7.971, 4.17, 23.505], [4.458, 9.427, 17.947], [6.591, 0.669, 22.027], [8.001, 2.426, 21.544], [0.425, 0.753, 18.074], [0.23, 5.92, 21.743], [10.412, 4.166, 23.558], [1.607, 0.737, 19.899], [1.344, 0.669, 22.034], [9.259, 5.916, 23.13], [10.157, 2.81, 18.276], [7.951, 8.256, 15.115], [6.594, 7.669, 22.026], [4.143, 7.626, 19.742], [5.552, 7.729, 18.301], [5.354, 8.874, 15.133], [10.453, 1.208, 16.125], [2.753, 2.415, 21.553], [2.989, 5.845, 19.382], [5.475, 2.419, 21.739], [8.423, 2.596, 19.42], [6.938, 4.22, 19.8], [9.364, 7.65, 19.162], [1.913, 2.259, 17.689], [0.764, 3.598, 12.577], [7.177, 6.221, 17.735], [4.45, 6.037, 17.825], [0.525, 6.443, 14.393], [1.627, 2.58, 14.813], [3.219, 4.218, 13.201], [5.713, 4.131, 17.751], [8.487, 1.291, 12.409], [0.65, 7.635, 17.511], [7.454, 0.145, 14.616], [3.086, 9.7, 13.58], [3.23, 0.598, 12.73], [0.357, 4.22, 19.045], [0.63, 1.315, 14.682], [4.155, 0.664, 19.727], [7.144, 2.255, 17.949], [1.274, 5.025, 14.864], [8.127, 5.779, 15.465]]}, "structure_after_r2SCAN": {"cell_angstrom": [10.5, 10.5, 29.0], "elements": "O O O O O O O O Si O Si O O O Si O Si O O Si O Si O O Si Si Si O O O Si O O O Si O Si O O O Si O O O O O O O O Si Si Si Si O Si O O O O Si O O Si O Si O Si O O O Si Si Hf O O Hf Hf O O O O Hf O O O O O Hf O Hf O O O O Hf O O Hf O Hf O Hf O O O O O O Hf O O O O Hf Hf Hf O Hf O O Hf O O O Hf O Hf O O O Hf Hf O O Hf O Hf O O O Hf O Hf O O O O O O Be O O Ce Ce Ce O O Be Be Be O O O Ce", "tags": "00101010110110110010100000011110010101010110100010100010111100111010101121212222121221211112112121121212221122221211212211212212212211211112121111111111111111111111", "positions_angstrom": [[5.346, 7.885, 5.759], [6.791, 5.822, 6.16], [4.382, 6.528, 13.864], [0.037, 2.566, 6.975], [5.306, 5.374, 11.693], [3.437, 4.273, 8.394], [9.837, 1.621, 13.732], [1.665, 0.792, 6.007], [1.698, 9.23, 13.172], [6.205, 0.731, 10.372], [1.586, 2.216, 6.769], [7.064, 4.865, 9.885], [8.733, 7.374, 11.272], [2.336, 8.826, 7.506], [7.137, 10.198, 9.569], [1.72, 3.232, 10.201], [7.77, 0.373, 6.608], [4.191, 5.452, 6.136], [6.452, 2.958, 11.584], [1.474, 7.513, 7.982], [4.642, 1.27, 12.386], [8.383, 5.905, 6.429], [7.542, 0.557, 8.203], [5.347, 9.317, 7.956], [9.937, 8.491, 6.219], [5.214, 8.133, 9.07], [2.143, 9.734, 6.144], [10.128, 6.135, 13.08], [2.933, 6.462, 11.655], [3.996, 8.274, 10.108], [8.403, 8.833, 11.835], [5.153, 6.782, 8.155], [8.458, 3.424, 8.295], [10.027, 1.926, 11.031], [2.932, 2.97, 9.209], [1.971, 1.296, 12.074], [5.375, 6.476, 6.558], [7.892, 5.062, 12.365], [8.534, 5.994, 8.054], [1.723, 8.885, 11.558], [9.028, 3.075, 6.797], [2.937, 7.593, 16.431], [9.59, 5.094, 10.379], [8.937, 9.77, 6.309], [10.42, 7.076, 15.549], [9.098, 7.178, 5.683], [3.725, 9.862, 5.703], [1.899, 6.135, 7.202], [8.411, 9.985, 10.603], [8.52, 4.809, 9.165], [3.993, 5.658, 12.586], [2.922, 4.879, 6.963], [5.168, 9.394, 6.327], [10.449, 7.977, 7.674], [6.971, 9.221, 14.285], [0.84, 8.941, 5.44], [6.621, 8.62, 9.744], [9.439, 9.58, 12.821], [6.967, 8.912, 12.646], [1.896, 3.946, 13.622], [6.382, 10.398, 5.894], [2.355, 1.893, 8.156], [2.58, 7.746, 10.759], [4.265, 2.458, 9.985], [5.28, 1.864, 11.084], [8.192, 1.866, 6.1], [1.021, 2.436, 11.437], [2.261, 3.598, 6.171], [1.642, 7.261, 9.546], [8.988, 4.465, 5.945], [9.23, 5.902, 11.793], [6.65, 4.578, 11.41], [4.466, 2.564, 22.826], [4.514, 4.29, 19.177], [3.177, 4.317, 23.196], [9.521, 10.082, 15.156], [1.801, 4.315, 21.726], [0.679, 9.566, 21.429], [8.458, 6.059, 21.235], [8.453, 9.56, 21.235], [9.628, 4.328, 15.892], [4.463, 9.564, 22.826], [9.853, 4.694, 19.385], [5.932, 6.064, 21.428], [5.617, 7.814, 23.247], [7.308, 9.586, 17.586], [3.205, 9.564, 21.243], [8.554, 6.14, 19.192], [6.776, 4.716, 15.412], [3.734, 8.117, 14.784], [9.763, 0.79, 19.154], [8.423, 7.812, 23.187], [7.291, 0.732, 19.631], [7.243, 7.847, 19.584], [1.8, 7.816, 21.728], [0.887, 10.211, 14.204], [3.172, 0.814, 23.197], [8.693, 9.558, 19.014], [2.015, 9.746, 17.651], [4.469, 6.064, 22.824], [9.944, 9.636, 17.088], [7.052, 4.315, 21.721], [4.933, 2.384, 17.466], [10.863, 7.816, 23.251], [5.619, 4.314, 23.248], [3.175, 7.817, 23.199], [1.782, 7.775, 13.89], [2.056, 4.238, 19.661], [9.711, 9.564, 22.818], [3.208, 6.068, 21.242], [0.681, 2.566, 21.43], [5.927, 9.566, 21.431], [1.44, 5.294, 17.575], [9.713, 2.565, 22.819], [0.96, 3.724, 16.336], [3.45, 2.53, 19.049], [5.615, 0.815, 23.25], [6.065, 0.784, 18.047], [8.422, 0.816, 23.184], [10.862, 0.815, 23.248], [3.399, 9.564, 19.121], [2.072, 7.692, 19.423], [8.424, 4.317, 23.196], [4.832, 9.577, 17.632], [7.044, 0.816, 21.718], [8.455, 2.573, 21.235], [0.824, 0.884, 17.855], [0.684, 6.067, 21.435], [10.866, 4.313, 23.25], [2.045, 0.878, 19.594], [1.798, 0.815, 21.726], [9.713, 6.063, 22.821], [10.571, 2.944, 18.078], [8.173, 8.371, 14.976], [7.047, 7.816, 21.718], [4.564, 7.779, 19.422], [5.953, 7.881, 17.968], [5.571, 8.901, 14.98], [10.617, 1.306, 15.956], [3.207, 2.562, 21.244], [3.439, 6.006, 19.078], [5.929, 2.566, 21.43], [8.809, 2.727, 19.136], [7.34, 4.356, 19.478], [9.765, 7.759, 18.942], [2.286, 2.368, 17.38], [0.805, 3.684, 12.471], [7.574, 6.354, 17.404], [4.88, 6.18, 17.521], [0.735, 6.541, 14.256], [1.801, 2.649, 14.611], [3.357, 4.216, 12.968], [6.098, 4.245, 17.437], [8.528, 1.305, 12.361], [0.955, 7.737, 17.362], [7.615, 0.24, 14.473], [3.224, 9.803, 13.451], [3.286, 0.716, 12.663], [0.757, 4.374, 18.815], [0.765, 1.422, 14.526], [4.573, 0.808, 19.428], [7.543, 2.374, 17.644], [1.519, 5.134, 14.649], [8.446, 5.886, 15.222]]}, "run_times": ["melt and quench of 2 cells with the learned potential PET-MAD, 64 runs (164 atoms): 2,115 to 5,025 s each on 4 vCPUs (AMD EPYC, Intel Xeon).", "r²SCAN relaxation, 128 runs (164 atoms): 393 to 2,494 s each on 16 vCPUs (AMD EPYC, Intel Xeon).", "HSE06 single point, 4 runs (164 atoms): 397 to 763 s each on 16 vCPUs (AMD EPYC)."]}